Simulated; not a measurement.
{"formula": "BaPd2Sb2", "space_group": "I4/mmm", "property": "band gap", "method": {"name": "HSE06, without phonons or spin–orbit coupling, but for the values that name the coupling", "program": "dft", "known_error": "In our tests HSE06 closed several narrow gaps, of up to 0.3 eV, and an optical one of 0.75 eV. A zero can also be false where the real crystal has a lower symmetry."}, "notes": ["The remaining notes are on the crystal's structure and ground state.", "A crystal with this formula and space group has been made, but this one began from another, predicted structure, and needn't have the same arrangement of atoms."], "caution": "The crystal's structure or ground state is in some doubt; see the notes after the results.", "values": {"band_gap_eV": 0.0, "band_gap_with_spin_orbit_eV": 0.0}, "structure": {"cell": {"a": 4.699, "c": 22.067}, "sites": [["Ba", "4e", 0, 0, 0.1213], ["Pd", "4c", 0, 0.5, 0], ["Pd", "4e", 0, 0, 0.3098], ["Sb", "4d", 0, 0.5, 0.25], ["Sb", "4e", 0, 0, 0.4326]], "relaxed_in": "r²SCAN+rVV10", "starting_structure": "a calculated one from the Alexandria database"}, "ground_state": {"method": "r²SCAN+rVV10", "program": "dft", "energy_above_hull_meV_per_atom": 20, "band_gap_eV": 0.0, "band_gap_with_spin_orbit_eV": 0.0, "magnetic_order": "none"}, "notes_on_the_results": {"notes": ["When HSE06 is made self-consistent with spin–orbit coupling, there is still no gap.", "The remaining notes are on the crystal's structure and ground state.", "The crystal lies 20 meV per atom above another structure of this formula, one from the Materials Project in space group P4/nmm."]}, "run_times": {"this_property": ["HSE06 single point with band energies (10 atoms, 64 k-points, bands at 6 k-points): 31 s on 16 vCPUs (Intel Xeon).", "r²SCAN+SOC single point with band energies (10 atoms, 100 k-points, with a search for the band edges over many further k-points): 92 s on 16 vCPUs (Intel Xeon).", "HSE06+SOC single point with band energies (10 atoms, 64 k-points, bands at 3 k-points): 2.0 min on 32 vCPUs (Intel Xeon).", "r²SCAN single point, 2 runs (10 atoms): 8 s (49 k-points) and 29 s (512 k-points) on 4 vCPUs (Intel Xeon).", "r²SCAN single point with band energies (10 atoms, 243 k-points, bands at 87 k-points): 12 s on 16 vCPUs (Intel Xeon).", "Together these used 1.7 vCPU-hours."]}}